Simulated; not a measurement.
{"material": "amorphous SiO₂/largely crystalline HfO₂ with an oxide layer of 75% Ce and 25% Ga", "family": "dipole layers between amorphous silica and largely crystalline hafnia", "design": {"dopant": "Ce", "codopant": "Ga", "share": 25}, "added_cations_1e14_per_cm2": {"Ce": 5.44, "Ga": 1.81}, "method": "Learned potentials made this structure. NEP89 quenched the two films, and PET-MAD relaxed them, and then, with every mass set to 25 u, melted the middle of the stack at 5000 K, held it at 3200 K for 4.5 ps, cooled it to 1400 K in 9 ps and then to 100 K, and relaxed it. r²SCAN at 500 eV (PAW, Γ point, dipole correction) then relaxed it for up to 12 steps, towards 0.12 eV/Å. Atoms tagged 0 stayed where the potentials put them, and those tagged 2 moved as one body. The undoped stacks' and crystalline oxides' values were calculated beforehand in the DFT code, with the same PAW files. A threshold shift is the vacuum step of a blank, which is the same stack with a layer of HfO₂, less this stack's.", "check_against_measurements": "This method missed its check: for six elements, differences between mean shifts were 0.32 V off, where 0.25 was allowed and predicting no change gives 0.44. That supports a large change's direction, and not its size. The other quantities are unchecked. No measured shift was compared for Ce. No measured shift was compared for Ga.", "limits": "There is no silicon channel, gate metal or fixed charge, and the layer was put at the interface by hand. The potentials have no explicit long-range electrostatics. PET-MAD's energies favour large dipoles more than r²SCAN's do, so it probably exaggerates differences between layers. The slab's free faces can set its gap. The melt's height is fixed by an assumed volume for each oxide, which the added thickness mostly repeats.", "note": "This is one small glass. Its step scatters from glass to glass by 0.6 to 1.2 V, depending on the layer, so only the mean of many is a prediction. A state's shares are as the DFT code divides it among the atoms, and another division would give other shares.", "zero_of_the_shifts": "The blank only adds HfO₂ to HfO₂, which should shift nothing, yet its vacuum step lies 0.26 ± 0.05 V from that of the stack with no layer, for an unknown cause. So the zero of these shifts is unsure by about that much, and those from the blank were mostly more negative than the measured ones.", "threshold_shift_of_all_cells_V": {"mean": -0.463, "standard_error": 0.065, "cells": 123, "mean_from_the_stack_with_no_layer": -0.201}, "r2SCAN": {"vacuum_step_hafnia_less_silica_eV": 1.996, "slab_gap_eV": 0.691, "highest_filled_state_shares": {"O": 0.95, "Si": 0.0, "Hf": 0.05, "Ga": 0.0, "Ce": 0.0}, "lowest_empty_state_shares": {"O": 0.04, "Si": 0.0, "Hf": 0.0, "Ga": 0.0, "Ce": 0.96}, "threshold_shift_V": -3.05, "largest_force_left_eV_per_angstrom": 0.087, "dopants": {"Ce": {"effective_coordination_number": 5.08, "oxygen_bond_angstrom": 2.23, "share_of_its_oxygens_on_Si": 0.29, "share_of_its_oxygens_on_Hf": 0.62}, "Ga": {"effective_coordination_number": 4.35, "oxygen_bond_angstrom": 1.908, "share_of_its_oxygens_on_Si": 0.22, "share_of_its_oxygens_on_Hf": 0.78}}, "Si_O_Si_bridges": 43, "oxygens_on_one_Si": 9, "O_O_bonds": 0}, "structure_from_the_learned_potentials": {"cell_angstrom": [10.5, 10.5, 29.0], "elements": "O Si O O O Si Si Si Si O O Si O O Si O O Si O O O Si O O O O O Si Si Si O O O O O Si O Si O Si O O O Si Si O O O Si Si O O Si O Si O O O O O O Si O O Si O O O O O O Si Hf O O Hf O Hf O Hf O O Hf O Hf O O O O O Hf Hf Hf O O Hf O O O Hf O Hf O Hf O O O O Hf Hf Hf Hf O Hf O O O Hf O O O O O Hf O Hf O O O O Hf O O O O Hf O O O O O Hf O O O Ga Ga O Ce O O O O Ce Ce O Ce O O O Ce Ce O O O O O", "tags": "00010110100001111010110111100011010001011100000110011110100001100101011122221121112222111111222122112222111122111222211221212211111221112122221111111111111111111111111", "positions_angstrom": [[9.705, 2.914, 5.108], [5.353, 4.503, 6.518], [2.316, 9.972, 5.632], [3.592, 3.614, 11.162], [0.91, 6.389, 7.448], [8.624, 5.82, 12.139], [8.474, 0.62, 12.283], [0.956, 6.766, 5.849], [2.125, 8.536, 10.676], [6.154, 0.969, 7.714], [7.594, 1.298, 5.546], [10.492, 2.656, 8.258], [0.578, 3.699, 7.162], [7.471, 8.582, 9.871], [4.74, 2.576, 10.752], [1.549, 7.475, 9.635], [2.304, 10.029, 9.924], [9.18, 1.547, 5.884], [5.343, 9.971, 9.75], [6.654, 5.392, 6.139], [9.661, 1.673, 11.817], [4.428, 8.438, 12.47], [1.204, 1.643, 8.636], [3.643, 9.494, 13.368], [1.069, 8.843, 11.794], [6.074, 3.483, 10.362], [7.215, 5.736, 12.991], [7.882, 5.614, 7.145], [3.874, 9.891, 6.169], [2.011, 6.292, 8.634], [8.888, 4.164, 11.905], [6.278, 6.169, 9.766], [5.508, 2.968, 6.001], [2.448, 5.708, 12.145], [10.183, 0.298, 5.535], [0.75, 9.684, 6.098], [4.953, 0.424, 5.466], [7.637, 7.054, 9.49], [9.308, 1.839, 7.483], [2.263, 4.489, 11.113], [4.577, 6.938, 13.232], [4.949, 1.47, 11.856], [0.666, 5.363, 5.026], [6.073, 1.426, 6.148], [3.725, 6.947, 6.331], [9.153, 5.271, 6.3], [5.13, 4.514, 8.14], [2.07, 4.961, 9.54], [9.985, 3.16, 11.251], [10.303, 4.247, 5.841], [4.221, 5.457, 5.874], [9.902, 3.217, 9.623], [1.699, 0.141, 8.636], [7.534, 0.363, 10.973], [6.29, 4.627, 9.252], [3.804, 10.355, 7.733], [1.536, 6.414, 16.697], [2.442, 7.147, 5.395], [4.506, 8.368, 6.094], [0.769, 9.697, 7.731], [0.193, 8.203, 5.632], [6.58, 9.602, 10.718], [7.401, 7.44, 15.392], [7.91, 7.113, 7.795], [4.909, 0.551, 8.683], [3.614, 8.112, 11.112], [7.689, 4.542, 8.366], [4.241, 1.843, 9.349], [3.37, 6.848, 7.928], [5.941, 8.945, 12.08], [8.67, 6.425, 10.593], [3.076, 6.108, 13.606], [0.97, 6.642, 23.536], [0.961, 2.64, 21.968], [0.969, 5.165, 22.152], [4.468, 1.388, 23.548], [8.056, 6.946, 18.771], [0.943, 2.586, 19.657], [2.719, 5.491, 23.968], [8.078, 2.301, 19.898], [1.004, 3.588, 11.58], [6.245, 4.969, 15.627], [6.217, 4.051, 22.442], [6.219, 0.24, 23.974], [0.966, 1.385, 23.547], [7.965, 10.418, 22.153], [0.23, 1.729, 17.402], [3.367, 4.396, 17.424], [2.677, 9.28, 20.344], [6.074, 8.36, 18.052], [4.487, 3.745, 15.899], [6.58, 6.606, 17.313], [7.968, 6.641, 23.538], [4.464, 7.889, 21.96], [0.968, 10.42, 22.146], [9.57, 3.251, 16.762], [2.716, 2.682, 23.922], [7.963, 2.641, 21.962], [2.593, 1.772, 18.92], [0.154, 10.351, 16.865], [6.22, 7.931, 23.916], [7.967, 1.39, 23.546], [4.468, 10.416, 22.159], [2.718, 4.05, 22.446], [9.916, 1.439, 19.931], [6.142, 9.178, 20.37], [10.088, 8.326, 15.224], [5.963, 10.099, 15.164], [6.217, 9.303, 22.444], [9.717, 9.306, 22.432], [7.775, 9.206, 19.135], [2.098, 5.504, 18.442], [8.753, 9.656, 17.275], [4.468, 6.636, 23.543], [2.711, 7.934, 23.913], [9.71, 2.686, 23.924], [7.963, 7.891, 21.953], [0.917, 8.394, 19.82], [3.267, 7.223, 18.696], [9.719, 5.496, 23.966], [4.467, 5.165, 22.153], [9.229, 5.441, 16.917], [9.718, 7.936, 23.903], [4.426, 8.75, 19.442], [4.464, 2.637, 21.963], [2.716, 9.302, 22.438], [2.748, 4.264, 20.085], [9.036, 9.73, 12.868], [5.504, 2.926, 14.238], [0.481, 6.488, 19.42], [9.305, 5.388, 18.97], [9.719, 0.242, 23.964], [6.218, 5.49, 23.966], [9.617, 9.111, 20.181], [8.324, 3.576, 18.333], [4.695, 3.792, 19.233], [2.713, 0.239, 23.967], [6.326, 3.539, 20.32], [7.967, 5.168, 22.151], [0.97, 7.89, 21.949], [6.214, 2.682, 23.917], [9.716, 4.053, 22.447], [5.569, 5.38, 18.451], [0.545, 4.115, 18.251], [3.945, 9.919, 17.868], [6.106, 6.481, 14.462], [3.724, 1.228, 17.583], [5.104, 2.532, 17.747], [0.768, 9.473, 13.781], [1.837, 9.896, 15.617], [1.137, 8.991, 17.958], [7.969, 2.409, 15.906], [9.686, 4.0, 20.407], [8.013, 9.626, 15.138], [7.619, 3.42, 14.202], [4.788, 7.128, 15.941], [10.367, 6.218, 15.18], [3.666, 1.811, 15.759], [7.389, 0.643, 19.168], [9.799, 6.414, 13.036], [3.008, 8.141, 16.466], [4.871, 0.883, 13.998], [3.451, 4.85, 14.507], [7.507, 1.25, 13.417], [9.774, 4.007, 14.849], [2.089, 7.219, 14.244], [9.933, 0.358, 15.039]]}, "structure_after_r2SCAN": {"cell_angstrom": [10.5, 10.5, 29.0], "elements": "O Si O O O Si Si Si Si O O Si O O Si O O Si O O O Si O O O O O Si Si Si O O O O O Si O Si O Si O O O Si Si O O O Si Si O O Si O Si O O O O O O Si O O Si O O O O O O Si Hf O O Hf O Hf O Hf O O Hf O Hf O O O O O Hf Hf Hf O O Hf O O O Hf O Hf O Hf O O O O Hf Hf Hf Hf O Hf O O O Hf O O O O O Hf O Hf O O O O Hf O O O O Hf O O O O O Hf O O O Ga Ga O Ce O O O O Ce Ce O Ce O O O Ce Ce O O O O O", "tags": "00010110100001111010110111100011010001011100000110011110100001100101011122221121112222111111222122112222111122111222211221212211111221112122221111111111111111111111111", "positions_angstrom": [[9.705, 2.914, 5.108], [5.353, 4.503, 6.518], [2.316, 9.972, 5.632], [3.579, 3.55, 11.164], [0.91, 6.389, 7.448], [8.752, 5.974, 12.12], [8.552, 0.79, 12.271], [0.956, 6.766, 5.849], [2.179, 8.543, 10.716], [6.154, 0.969, 7.714], [7.594, 1.298, 5.546], [10.492, 2.656, 8.258], [0.578, 3.699, 7.162], [7.535, 8.667, 9.818], [4.784, 2.588, 10.753], [1.623, 7.491, 9.645], [2.312, 10.045, 9.934], [9.18, 1.547, 5.884], [5.412, 10.004, 9.742], [6.654, 5.392, 6.139], [9.771, 1.805, 11.78], [4.565, 8.637, 12.47], [1.204, 1.643, 8.636], [3.838, 9.752, 13.342], [1.106, 8.86, 11.804], [6.082, 3.538, 10.362], [7.391, 5.981, 13.026], [7.882, 5.614, 7.145], [3.874, 9.891, 6.169], [2.011, 6.292, 8.634], [8.94, 4.297, 11.886], [6.3, 6.223, 9.739], [5.508, 2.968, 6.001], [2.718, 5.793, 12.083], [10.183, 0.298, 5.535], [0.75, 9.684, 6.098], [4.953, 0.424, 5.466], [7.658, 7.122, 9.482], [9.308, 1.839, 7.483], [2.358, 4.564, 11.122], [4.792, 7.149, 13.213], [5.08, 1.516, 11.858], [0.666, 5.363, 5.026], [6.073, 1.426, 6.148], [3.725, 6.947, 6.331], [9.153, 5.271, 6.3], [5.13, 4.514, 8.14], [2.126, 4.968, 9.529], [10.044, 3.304, 11.242], [10.303, 4.247, 5.841], [4.221, 5.457, 5.874], [9.954, 3.297, 9.605], [1.665, 0.135, 8.667], [7.644, 0.486, 10.933], [6.296, 4.67, 9.253], [3.804, 10.355, 7.733], [2.068, 7.054, 16.647], [2.442, 7.147, 5.395], [4.506, 8.368, 6.094], [0.769, 9.697, 7.731], [0.193, 8.203, 5.632], [6.692, 9.717, 10.692], [7.703, 7.74, 15.409], [7.91, 7.113, 7.795], [4.909, 0.551, 8.683], [3.699, 8.249, 11.145], [7.689, 4.542, 8.366], [4.269, 1.854, 9.346], [3.37, 6.848, 7.928], [6.09, 9.069, 12.051], [8.713, 6.5, 10.543], [3.338, 6.302, 13.534], [1.408, 7.468, 23.462], [1.4, 3.466, 21.894], [1.408, 5.991, 22.078], [4.906, 2.214, 23.474], [8.427, 7.447, 18.639], [1.442, 3.318, 19.761], [3.158, 6.318, 23.894], [8.51, 2.967, 19.841], [1.036, 3.778, 11.61], [6.567, 5.25, 15.674], [6.655, 4.877, 22.368], [6.658, 1.066, 23.9], [1.404, 2.211, 23.474], [8.404, 11.245, 22.08], [0.788, 2.225, 17.119], [3.703, 4.842, 17.411], [3.082, 10.002, 20.275], [6.38, 8.857, 18.101], [4.811, 4.099, 15.954], [6.779, 7.078, 17.414], [8.406, 7.467, 23.464], [4.902, 8.715, 21.886], [1.406, 11.246, 22.072], [10.059, 3.748, 16.752], [3.155, 3.508, 23.848], [8.401, 3.467, 21.888], [3.224, 2.534, 19.101], [0.51, 10.864, 16.73], [6.658, 8.757, 23.842], [8.405, 2.216, 23.472], [4.907, 11.242, 22.085], [3.156, 4.876, 22.372], [10.409, 2.189, 19.787], [6.567, 9.983, 20.295], [10.382, 8.639, 15.026], [6.178, 10.301, 15.118], [6.656, 10.129, 22.37], [10.155, 10.132, 22.358], [8.207, 9.815, 19.111], [2.563, 6.108, 18.394], [9.129, 10.099, 17.18], [4.906, 7.462, 23.469], [3.15, 8.76, 23.839], [10.148, 3.512, 23.85], [8.402, 8.717, 21.879], [1.362, 9.024, 19.754], [3.627, 7.854, 18.71], [10.157, 6.322, 23.892], [4.905, 5.991, 22.079], [9.892, 5.949, 16.791], [10.156, 8.762, 23.829], [4.841, 9.324, 19.538], [4.902, 3.463, 21.889], [3.154, 10.128, 22.364], [3.12, 4.976, 20.114], [9.14, 9.919, 12.854], [5.804, 3.195, 14.28], [0.923, 7.128, 19.303], [9.783, 6.008, 18.837], [10.157, 1.068, 23.89], [6.656, 6.316, 23.892], [10.068, 9.794, 20.07], [8.774, 4.208, 18.25], [4.992, 4.194, 19.324], [3.151, 1.065, 23.893], [6.747, 4.117, 20.22], [8.405, 5.994, 22.077], [1.408, 8.716, 21.875], [6.653, 3.508, 23.843], [10.154, 4.879, 22.373], [5.752, 5.92, 18.562], [1.026, 4.652, 18.21], [4.329, 10.45, 17.885], [6.37, 6.762, 14.529], [4.105, 1.744, 17.686], [5.514, 3.035, 17.731], [1.009, 9.877, 13.68], [2.137, 10.316, 15.465], [1.562, 9.637, 17.88], [8.443, 2.756, 15.984], [10.134, 4.721, 20.342], [8.302, 9.847, 15.135], [7.923, 3.671, 14.298], [5.143, 7.475, 15.921], [10.831, 6.544, 14.984], [3.966, 2.173, 15.833], [7.969, 1.262, 19.05], [9.997, 6.55, 12.904], [3.424, 8.721, 16.487], [5.088, 1.17, 14.09], [3.684, 5.092, 14.499], [7.656, 1.496, 13.407], [10.121, 4.358, 14.804], [2.324, 7.436, 14.053], [10.213, 0.693, 14.87]]}, "run_times": ["melt and quench of 2 cells with the learned potential PET-MAD, 64 runs (167 atoms): 2,063 to 5,001 s each on 4 vCPUs (AMD EPYC, Intel Xeon).", "r²SCAN relaxation, 128 runs (167 atoms): 434 to 13,799 s each on 16 vCPUs (AMD EPYC, Intel Xeon).", "HSE06 single point, 4 runs (167 atoms): 563 to 1,136 s each on 16 vCPUs (AMD EPYC, Intel Xeon)."]}